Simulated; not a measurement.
{"formula": "C4H8N10O4", "space_group": "P2_1/c", "property": "band gap", "method": {"name": "HSE06, without phonons or spin–orbit coupling, but for the values that name the coupling", "program": "dft", "known_error": "In our tests on crystals of molecules or rare-gas atoms, HSE06's gap was 2 to 4.6 eV narrower than our G₀W₀'s and 3.8 narrower than one measured band gap, though 0.3 above one edge of absorption."}, "notes": ["Coordinates of k are in the reciprocal axes of the conventional cell."], "values": {"band_gap_eV": 5.14, "gap_type": "direct", "valence_top_at": "Γ", "conduction_bottom_at": "Γ", "least_direct_gap_eV": 5.14, "band_gap_with_spin_orbit_eV": 5.14}, "structure": {"cell": {"a": 3.453, "b": 11.501, "c": 12.351, "beta": 99.81}, "sites": [["C", "4e", 0.0523, 0.0608, 0.4795], ["C", "4e", 0.4046, 0.7282, 0.7653], ["H", "4e", 0.2965, 0.7228, 0.4125], ["H", "4e", 0.2523, 0.5591, 0.8289], ["H", "4e", 0.3659, 0.1756, 0.3623], ["H", "4e", 0.4629, 0.6115, 0.3354], ["O", "4e", 0.0021, 0.1476, 0.5341], ["O", "4e", 0.1876, 0.0604, 0.3895], ["N", "4e", 0.3329, 0.6136, 0.7673], ["N", "4e", 0.3545, 0.6932, 0.3396], ["N", "4e", 0.4083, 0.5647, 0.6736], ["N", "4e", 0.4793, 0.2542, 0.3318], ["N", "4e", 0.4801, 0.1438, 0.8861]], "relaxed_in": "r²SCAN+rVV10", "starting_structure": "a measured one from the Crystallography Open Database"}, "ground_state": {"method": "r²SCAN+rVV10", "program": "dft", "energy_above_hull_meV_per_atom": 210, "band_gap_eV": 3.79, "magnetic_order": "none"}, "notes_on_the_results": {"notes": ["The valence bands are as high at a point near k = (0.07, 0, −0.12), to within 0.01 eV.", "Spin–orbit coupling doesn't change the gap in r²SCAN on this structure, and so is taken not to change HSE06's.", "The remaining notes are on the crystal's structure and ground state.", "Its volume ends 8% smaller than in the measured structure from which it began. The calculation leaves out thermal and zero-point expansion."]}, "run_times": {"this_property": ["HSE06 single point with band energies (52 atoms, 12 k-points, bands at 6 k-points): 22 s on 16 vCPUs (AMD EPYC).", "r²SCAN single point, 2 runs (52 atoms): 6 s (24 k-points) and 14 s (90 k-points) on 16 vCPUs (AMD EPYC).", "r²SCAN single point with band energies, 2 runs (52 atoms, 24 k-points): 11 s (bands at 22 k-points) and 17 s (bands at 74 k-points) on 16 vCPUs (AMD EPYC).", "r²SCAN+SOC single point with band energies (52 atoms, 24 k-points, with a search for the band edges over many further k-points): 37 s on 16 vCPUs (AMD EPYC).", "Together these used 29 vCPU-minutes.", "Of these, the runs added for a study of the band edges with spin–orbit coupling (methods run: r²SCAN, r²SCAN+SOC) used 23 vCPU-minutes.", "A calculation may also rest on runs that weren't added for it."]}}